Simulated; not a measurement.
{"formula": "Ta5Al3B", "space_group": "P6_3/mcm", "property": "electric field gradients and quadrupole couplings", "method": {"name": "r²SCAN", "program": "dft", "known_error": "In our tests on 74 crystals, 83 quadrupole couplings of various elements lay typically 10% from the measured ones, and within 25% four times in five, though small ones can be far off."}, "notes": ["The gradients are for atoms at rest. Vzz is the tensor's principal value of largest size. A coupling is the size of eQVzz/h, for the isotope's tabulated quadrupole moment Q (Stone, IAEA, INDC(NDS)-0833, 2021). A site's number counts its element's sites in the structure's order.", "Spin–orbit coupling is left out, which can move the gradients at and beside Ta. In our tests it moved some heavy elements' by next to nothing, and Bi's in Bi₂Se₃ by over half."], "caution": "Some of these results are doubtful; see the notes after them.", "values": {"sites": {"Ta1": {"Vzz_1e21_V_per_m2": -18.9, "asymmetry": 0.0, "isotope": "181Ta", "quadrupole_coupling_size_MHz": 1446, "highest_NQR_line_MHz": 310}, "Ta2": {"Vzz_1e21_V_per_m2": -8.65, "asymmetry": 0.79, "isotope": "181Ta", "quadrupole_coupling_size_MHz": 663, "highest_NQR_line_MHz": 133}, "Al": {"Vzz_1e21_V_per_m2": -2.46, "asymmetry": 0.66, "Vzz_axis": "at right angles to c", "isotope": "27Al", "quadrupole_coupling_size_MHz": 8.71, "highest_NQR_line_MHz": 2.44}, "B": {"Vzz_1e21_V_per_m2": 0.56, "asymmetry": 0.0, "isotope": "11B", "quadrupole_coupling_size_MHz": 0.55, "highest_NQR_line_MHz": 0.275}}}, "structure": {"cell": {"a": 7.817, "c": 5.302}, "sites": [["Ta", "4d", "1/3", "2/3", 0], ["Ta", "6g", 0.2414, 0, 0.25], ["Al", "6g", 0.596, 0, 0.25], ["B", "2b", 0, 0, 0]], "relaxed_in": "r²SCAN", "starting_structure": "a calculated one from the Open Quantum Materials Database"}, "ground_state": {"method": "r²SCAN", "program": "dft", "energy_above_hull_meV_per_atom": 0, "magnetic_order": "none"}, "notes_on_the_results": {"notes": ["By Löwdin's projections, Al's p orbital along the axis of Vzz holds 0.91 electrons, and the two across it 0.80 each on average. These counts move charge from anions to cations, so they compare only between sites with like neighbours, and to about 0.03 electron. In our tests an imbalance of under 0.2 electron followed the gradient poorly.", "At Ta1, Ta2 and B, a coarser mesh of k-points may change the gradient by up to a quarter, or by 0.04 × 10²¹ V/m² where it is small."]}, "run_times": {"this_property": ["r²SCAN single point with electric field gradients, 2 runs (18 atoms): 8 s (768 k-points) and 9 s (490 k-points) on 16 vCPUs (AMD EPYC).", "r²SCAN single point (18 atoms, 490 k-points): 13 s on 16 vCPUs (AMD EPYC).", "Together these used 8.0 vCPU-minutes."]}}